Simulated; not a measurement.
{"material": "amorphous SiO₂/largely crystalline HfO₂ with an oxide layer of 50% La and 50% Pm", "family": "dipole layers between amorphous silica and largely crystalline hafnia", "design": {"dopant": "La", "codopant": "Pm", "share": 50}, "added_cations_1e14_per_cm2": {"La": 3.63, "Pm": 3.63}, "method": "Learned potentials made this structure. NEP89 quenched the two films, and PET-MAD relaxed them, and then, with every mass set to 25 u, melted the middle of the stack at 5000 K, held it at 3200 K for 4.5 ps, cooled it to 1400 K in 9 ps and then to 100 K, and relaxed it. r²SCAN in our DFT code at 500 eV (PAW, Γ point, dipole correction) then relaxed it for up to 12 steps, towards 0.12 eV/Å. Atoms tagged 0 stayed where the potentials put them, and those tagged 2 moved as one body. The undoped stacks' and crystalline oxides' values were calculated beforehand in our DFT code, with the same PAW files. A threshold shift is the vacuum step of a blank, which is the same stack with a layer of HfO₂, less this stack's. The learned potential is poor for open 4f shells, so it melted La in place of Pm, and only the DFT relaxation tells the two apart. There Pm is trivalent, with its 4f electrons held in the core, so their levels are left out of the gap.", "check_against_measurements": "This method missed its check: for six elements, differences between mean shifts were 0.32 V off, where 0.25 was allowed and predicting no change gives 0.44. That supports a large change's direction, and not its size. The other quantities are unchecked. No measured shift was compared for Pm.", "limits": "There is no silicon channel, gate metal or fixed charge, and the layer was put at the interface by hand. The potentials have no explicit long-range electrostatics. PET-MAD's energies favour large dipoles more than r²SCAN's do, so it probably exaggerates differences between layers. The slab's free faces can set its gap. The melt's height is fixed by an assumed volume for each oxide, which the added thickness mostly repeats.", "note": "This is one small glass. Its step scatters from glass to glass by 0.6 to 1.2 V, depending on the layer, so only the mean of many is a prediction. A state's shares are as our DFT code divides it among the atoms, and another division would give other shares.", "caution": "Some of these results are doubtful; see the notes after them.", "zero_of_the_shifts": "The blank only adds HfO₂ to HfO₂, which should shift nothing, yet its vacuum step lies 0.26 ± 0.05 V from that of the stack with no layer, for an unknown cause. So the zero of these shifts is unsure by about that much, and those from the blank were mostly more negative than the measured ones.", "threshold_shift_of_all_cells_V": {"mean": -0.675, "standard_error": 0.064, "cells": 128, "mean_from_the_stack_with_no_layer": -0.411}, "r2SCAN": {"vacuum_step_hafnia_less_silica_eV": 1.089, "slab_gap_eV": 2.92, "highest_filled_state_shares": {"O": 0.93, "Si": 0.0, "Hf": 0.02, "La": 0.03, "Pm": 0.02}, "lowest_empty_state_shares": {"O": 0.67, "Si": 0.21, "Hf": 0.0, "La": 0.01, "Pm": 0.11}, "threshold_shift_V": -2.485, "largest_force_left_eV_per_angstrom": 0.095, "dopants": {"La": {"effective_coordination_number": 5.52, "oxygen_bond_angstrom": 2.424, "share_of_its_oxygens_on_Si": 0.43, "share_of_its_oxygens_on_Hf": 0.78}, "Pm": {"effective_coordination_number": 4.27, "oxygen_bond_angstrom": 2.292, "share_of_its_oxygens_on_Si": 0.81, "share_of_its_oxygens_on_Hf": 0.25}}, "Si_O_Si_bridges": 39, "oxygens_on_one_Si": 19, "O_O_bonds": 0}, "structure_from_the_learned_potentials": {"cell_angstrom": [10.5, 10.5, 29.0], "elements": "O O Si O Si O O O O O Si Si O O O O O O O Si O O Si O O O O O Si O O O O Si O Si O Si O O Si O O O Si O O O Si O Si Si Si Si Si O O O O O O O O O Si Si Si Si O Si O Si O O O Hf O O O O O O O Hf Hf O O O O O Hf Hf O O O O O O Hf Hf O O Hf O Hf O O Hf Hf O Hf Hf O O Hf O Hf O O Hf O O O O O O Hf O Hf O O Hf O O O Hf O Hf Hf O O Hf Hf O La O O Pm O La O O O O O O La O O O Pm La Pm Pm", "tags": "11101100100001111100010011001010101110101001101101000000001100000111111121221212111222211121221111211111122112211222122221212222112211121122211211111111111111111111", "positions_angstrom": [[1.832, 6.469, 15.372], [10.147, 4.693, 9.287], [1.312, 0.72, 9.124], [2.556, 7.418, 8.496], [2.108, 4.939, 14.962], [7.633, 1.074, 12.932], [2.048, 0.667, 7.669], [3.734, 3.728, 5.736], [1.342, 9.642, 9.614], [0.396, 8.59, 7.452], [4.088, 7.032, 8.146], [5.14, 9.681, 6.617], [4.251, 5.845, 7.058], [1.26, 0.905, 16.29], [0.357, 10.137, 14.194], [5.782, 1.749, 11.068], [0.243, 7.268, 9.72], [8.151, 6.64, 9.572], [7.866, 5.01, 7.347], [4.957, 4.532, 6.42], [5.914, 10.472, 7.818], [8.168, 10.5, 9.155], [1.022, 4.642, 8.309], [4.654, 8.32, 7.356], [3.947, 7.884, 13.573], [6.526, 8.678, 9.951], [7.579, 8.41, 7.647], [7.849, 2.363, 8.086], [6.253, 4.568, 11.253], [9.134, 9.117, 5.575], [2.48, 1.381, 13.872], [1.551, 3.405, 7.398], [6.805, 4.226, 9.719], [1.189, 8.236, 8.8], [9.606, 2.747, 16.84], [9.636, 6.108, 10.053], [6.535, 6.199, 11.456], [7.139, 3.821, 8.166], [9.344, 4.365, 14.443], [9.204, 5.132, 5.204], [10.158, 3.412, 15.48], [6.347, 9.361, 5.541], [3.873, 10.435, 5.944], [2.257, 4.74, 9.345], [2.026, 9.646, 16.913], [7.524, 7.031, 5.46], [1.684, 4.669, 13.39], [8.546, 2.075, 10.696], [2.306, 0.413, 6.086], [2.085, 1.678, 10.145], [7.704, 5.474, 5.798], [7.001, 9.549, 8.642], [0.225, 5.644, 5.591], [2.143, 3.384, 5.856], [7.676, 8.526, 6.022], [5.615, 3.677, 7.637], [6.231, 4.824, 5.392], [2.024, 1.841, 5.352], [5.212, 6.607, 9.276], [10.314, 1.359, 8.877], [0.423, 7.21, 5.135], [0.58, 5.734, 7.185], [1.295, 9.807, 5.42], [1.266, 4.502, 5.027], [0.193, 8.676, 5.86], [6.627, 7.052, 10.03], [7.208, 2.028, 11.7], [8.741, 1.49, 9.181], [7.206, 3.649, 12.24], [7.2, 0.093, 14.193], [0.54, 8.989, 16.664], [1.134, 0.986, 14.657], [9.232, 6.966, 22.139], [6.061, 3.105, 15.432], [7.482, 9.719, 23.912], [5.735, 8.43, 23.533], [3.968, 0.36, 20.318], [2.237, 4.446, 21.949], [3.955, 8.36, 20.065], [3.986, 2.036, 23.971], [5.716, 8.172, 18.203], [2.28, 2.735, 18.352], [6.524, 6.019, 15.338], [9.239, 3.187, 23.537], [0.484, 0.602, 22.438], [5.74, 4.438, 21.952], [0.488, 2.036, 23.966], [5.53, 0.44, 18.235], [9.035, 5.648, 18.216], [7.438, 0.314, 20.335], [9.233, 8.431, 23.531], [2.155, 9.352, 19.886], [3.98, 9.72, 23.907], [7.484, 7.278, 23.959], [1.034, 4.15, 15.947], [7.554, 3.23, 19.384], [4.078, 5.604, 20.247], [7.716, 8.388, 19.774], [7.484, 5.847, 22.432], [9.33, 9.156, 15.526], [8.466, 8.041, 16.97], [8.163, 0.446, 15.472], [5.769, 9.594, 19.765], [4.035, 3.075, 20.225], [2.152, 4.252, 19.801], [3.981, 7.28, 23.958], [3.984, 4.476, 23.904], [5.767, 4.227, 19.805], [0.485, 1.62, 18.224], [0.48, 9.722, 23.903], [3.983, 5.849, 22.432], [5.278, 4.803, 16.315], [7.415, 5.672, 20.313], [7.488, 2.034, 23.973], [3.985, 0.602, 22.445], [0.486, 4.477, 23.9], [4.032, 6.906, 18.569], [5.738, 9.689, 21.954], [2.235, 6.969, 22.135], [5.739, 3.184, 23.539], [2.237, 1.716, 22.15], [0.56, 0.452, 20.24], [5.734, 6.963, 22.142], [9.318, 0.433, 18.207], [2.232, 9.692, 21.949], [9.237, 4.441, 21.949], [2.237, 3.188, 23.535], [5.737, 1.713, 22.157], [3.961, 1.718, 18.778], [2.392, 5.576, 18.359], [9.235, 1.717, 22.153], [7.486, 0.599, 22.446], [9.854, 7.57, 14.478], [2.526, 8.315, 17.964], [5.884, 5.584, 18.237], [2.233, 8.432, 23.528], [0.35, 8.44, 19.567], [7.463, 6.997, 18.406], [0.483, 5.851, 22.427], [7.489, 4.475, 23.907], [9.228, 9.692, 21.952], [9.153, 4.458, 19.832], [9.249, 9.759, 19.841], [0.485, 7.281, 23.954], [7.293, 1.842, 17.361], [9.601, 5.718, 11.622], [2.264, 0.169, 18.26], [8.146, 6.319, 13.791], [2.987, 9.477, 15.649], [4.58, 2.34, 13.895], [3.594, 4.269, 15.181], [4.715, 4.22, 11.487], [5.212, 3.178, 17.964], [4.224, 6.545, 16.577], [0.08, 2.249, 14.353], [7.554, 8.986, 14.09], [5.114, 8.331, 15.327], [0.496, 5.508, 20.315], [5.636, 0.299, 14.493], [0.147, 3.135, 19.492], [1.848, 8.161, 13.821], [0.556, 6.75, 17.595], [3.845, 3.065, 9.74], [0.086, 3.696, 12.317]]}, "structure_after_r2SCAN": {"cell_angstrom": [10.5, 10.5, 29.0], "elements": "O O Si O Si O O O O O Si Si O O O O O O O Si O O Si O O O O O Si O O O O Si O Si O Si O O Si O O O Si O O O Si O Si Si Si Si Si O O O O O O O O O Si Si Si Si O Si O Si O O O Hf O O O O O O O Hf Hf O O O O O Hf Hf O O O O O O Hf Hf O O Hf O Hf O O Hf Hf O Hf Hf O O Hf O Hf O O Hf O O O O O O Hf O Hf O O Hf O O O Hf O Hf Hf O O Hf Hf O La O O Pm O La O O O O O O La O O O Pm La Pm Pm", "tags": "11101100100001111100010011001010101110101001101101000000001100000111111121221212111222211121221111211111122112211222122221212222112211121122211211111111111111111111", "positions_angstrom": [[1.747, 6.541, 14.955], [10.146, 4.696, 9.271], [1.334, 0.721, 9.127], [2.556, 7.418, 8.496], [2.062, 5.02, 14.552], [7.494, 0.963, 12.548], [2.048, 0.667, 7.669], [3.734, 3.728, 5.736], [1.342, 9.645, 9.605], [0.396, 8.59, 7.452], [4.088, 7.032, 8.146], [5.14, 9.681, 6.617], [4.251, 5.845, 7.058], [1.196, 1.013, 15.823], [0.249, 10.274, 13.725], [5.805, 1.869, 10.638], [0.225, 7.267, 9.687], [8.128, 6.692, 9.494], [7.866, 5.01, 7.347], [4.957, 4.532, 6.42], [5.914, 10.472, 7.818], [8.184, 10.5, 9.132], [1.022, 4.642, 8.309], [4.654, 8.32, 7.356], [3.728, 7.93, 12.974], [6.512, 8.698, 9.947], [7.579, 8.41, 7.647], [7.849, 2.363, 8.086], [6.212, 4.596, 11.188], [9.134, 9.117, 5.575], [2.286, 1.58, 13.368], [1.551, 3.405, 7.398], [6.849, 4.326, 9.677], [1.189, 8.236, 8.8], [9.541, 2.9, 16.497], [9.59, 6.134, 9.984], [6.534, 6.216, 11.43], [7.139, 3.821, 8.166], [9.304, 4.531, 14.128], [9.204, 5.132, 5.204], [10.095, 3.542, 15.141], [6.347, 9.361, 5.541], [3.873, 10.435, 5.944], [2.284, 4.763, 9.29], [2.003, 9.782, 16.434], [7.524, 7.031, 5.46], [1.656, 4.712, 12.996], [8.589, 2.17, 10.597], [2.306, 0.413, 6.086], [2.133, 1.7, 10.093], [7.704, 5.474, 5.798], [7.001, 9.549, 8.642], [0.225, 5.644, 5.591], [2.143, 3.384, 5.856], [7.676, 8.526, 6.022], [5.615, 3.677, 7.637], [6.231, 4.824, 5.392], [2.024, 1.841, 5.352], [5.213, 6.621, 9.259], [10.34, 1.347, 8.834], [0.423, 7.21, 5.135], [0.58, 5.734, 7.185], [1.295, 9.807, 5.42], [1.266, 4.502, 5.027], [0.193, 8.676, 5.86], [6.614, 7.073, 10.007], [7.158, 2.069, 11.459], [8.773, 1.487, 9.137], [7.112, 3.611, 12.135], [7.055, 0.061, 13.843], [0.54, 9.082, 16.157], [1.004, 1.12, 14.204], [9.209, 7.194, 21.622], [5.978, 3.136, 15.038], [7.459, 9.947, 23.395], [5.712, 8.658, 23.015], [3.92, 0.543, 19.822], [2.214, 4.674, 21.432], [3.946, 8.538, 19.576], [3.963, 2.264, 23.454], [5.706, 8.305, 17.726], [2.248, 2.876, 17.861], [6.456, 6.067, 14.831], [9.216, 3.415, 23.02], [0.461, 0.83, 21.921], [5.717, 4.666, 21.435], [0.465, 2.264, 23.448], [5.465, 0.577, 17.744], [8.992, 5.753, 17.701], [7.419, 0.515, 19.78], [9.21, 8.659, 23.014], [2.17, 9.528, 19.4], [3.956, 9.948, 23.389], [7.46, 7.506, 23.442], [1.024, 4.19, 15.543], [7.518, 3.396, 18.963], [4.094, 5.811, 19.748], [7.694, 8.565, 19.279], [7.461, 6.075, 21.915], [9.282, 9.29, 15.138], [8.485, 8.128, 16.532], [8.028, 0.483, 15.081], [5.751, 9.748, 19.262], [3.987, 3.262, 19.748], [2.103, 4.403, 19.311], [3.958, 7.508, 23.441], [3.961, 4.704, 23.387], [5.73, 4.403, 19.331], [0.475, 1.751, 17.803], [0.457, 9.95, 23.386], [3.96, 6.077, 21.915], [5.25, 4.89, 15.875], [7.402, 5.876, 19.796], [7.465, 2.262, 23.456], [3.962, 0.83, 21.927], [0.463, 4.705, 23.383], [4.016, 7.068, 18.07], [5.715, 9.917, 21.437], [2.212, 7.197, 21.617], [5.716, 3.412, 23.022], [2.214, 1.944, 21.633], [0.536, 0.656, 19.713], [5.711, 7.191, 21.625], [9.325, 0.509, 17.667], [2.209, 9.92, 21.431], [9.213, 4.669, 21.432], [2.214, 3.416, 23.018], [5.714, 1.941, 21.64], [3.931, 1.895, 18.306], [2.391, 5.709, 17.878], [9.212, 1.945, 21.636], [7.463, 0.827, 21.928], [9.839, 7.759, 14.019], [2.519, 8.47, 17.476], [5.869, 5.724, 17.739], [2.21, 8.66, 23.011], [0.349, 8.628, 19.1], [7.426, 7.123, 17.952], [0.46, 6.079, 21.91], [7.466, 4.703, 23.39], [9.205, 9.92, 21.435], [9.128, 4.606, 19.336], [9.222, 9.911, 19.343], [0.462, 7.509, 23.437], [7.271, 1.929, 17.007], [9.469, 5.742, 11.528], [2.259, 0.317, 17.756], [8.194, 6.443, 13.51], [2.921, 9.592, 15.134], [4.454, 2.371, 13.604], [3.549, 4.36, 14.78], [4.668, 4.254, 11.372], [5.203, 3.325, 17.52], [4.183, 6.633, 16.093], [-0.112, 2.355, 13.992], [7.428, 8.968, 13.723], [4.981, 8.284, 14.664], [0.461, 5.715, 19.769], [5.493, 0.283, 14.099], [0.152, 3.302, 19.051], [1.68, 8.31, 13.567], [0.514, 6.898, 17.234], [3.822, 3.088, 9.696], [-0.022, 3.761, 12.114]]}, "notes_on_the_results": {"known_limit": "Where our DFT code holds a lanthanide's 4f shell in the core, it uses pslibrary's PAW files with an added f projector. That projector was set by agreement with VASP, so a repeat in VASP isn't wholly independent. "}, "run_times": ["melt and quench of 2 cells with the learned potential PET-MAD, 64 runs (164 atoms): 2,078 to 4,706 s each on 4 vCPUs (AMD EPYC, Intel Xeon).", "r²SCAN relaxation in our DFT code, 128 runs (164 atoms): 149 to 1,070 s each on 16 vCPUs (AMD EPYC, Intel Xeon).", "HSE06 single point in our DFT code, 4 runs (164 atoms): 526 to 915 s each on 16 vCPUs (AMD EPYC, Intel Xeon)."]}